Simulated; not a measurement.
{"formula": "Bi3MnO6", "space_group": "Cmc2_1", "property": "orbital make-up of the electronic states", "method": {"name": "r²SCAN+U (U = 1.7 eV on Mn), with Löwdin's projections of the states", "program": "our DFT code", "known_error": "In our tests on eleven compounds of Cr to Ni, VASP's U, which acts on other orbitals than our DFT code's, gave the d states 1 to 9 points more of the valence edge, in one made the lowest empty state another band's, and moved the d states' centre up by up to 0.4 eV and the anion's p down by up to 0.6 in the five where those were compared, while another choice of orbitals often changes a share by 10 to 60% of itself."}, "notes": ["Our DFT code projects the states on free atoms' orbitals, made orthogonal by Löwdin's method, and our own script averages over energy, so counts and shares are approximate.", "A shell's centre is the mean energy of the middle 80% of its filled states, over all its element's atoms, and its marks are the means around their 10% and 90% points. Its count includes its share of the bonds, so a formally empty shell has one too.", "What a shell has below the lowest energy that is counted, as in the 2s bands of N, O and F, is left out, so its count can be short.", "Energies are from the valence-band top, and states are counted down to −12 eV, or −17 for Bi 6s. A shell may have gaps between its marks, so its centre is a mean and needn't be a level. Weight in a distant band can pull a mark far out, and the centre too.", "The U lowers the filled states of the shell that it acts on and raises the empty ones, so these figures depend on its size.", "The shares of the highest filled and the lowest empty state are means over any states that are degenerate with them. Those within 0.3 eV can differ, since a flatter band nearby can outweigh that state.", "The rest of the states lies in shells that aren't named, such as most elements' outer s, or in no orbital, as between the atoms. Most metals' empty p shells aren't projected on, so their neighbours' counts and shares take in part of that weight.", "These states are calculated without spin–orbit coupling, which would split Bi 6p.", "The remaining notes are on the crystal's structure and ground state.", "In our tests on oxides, the gap in r²SCAN with a U missed measured ones by 0.5 eV on average, and was about as often too wide as too narrow.", "r²SCAN+U can choose the wrong magnetic order, or give one to a crystal that really has none."], "caution": "The crystal's structure or ground state is in some doubt; see the notes after the results.", "values": {"filled_shells": {"Bi 6s": {"electrons_per_atom": 1.7, "centre_eV": -8.67, "lower_mark_eV": -10.6, "upper_mark_eV": -1.1}, "Bi 6p": {"electrons_per_atom": 1.4, "centre_eV": -4.14, "lower_mark_eV": -5.6, "upper_mark_eV": -1.7}, "Mn 3d": {"electrons_per_atom": 5.0, "centre_eV": -3.56, "lower_mark_eV": -5.5, "upper_mark_eV": -1.0}, "O 2p": {"electrons_per_atom": 5.0, "centre_eV": -3.07, "lower_mark_eV": -5.9, "upper_mark_eV": -1.0}}, "shares_within_0.3_eV_of_the_valence_band_top_percent": {"O 2p": 68, "Mn 3d": 17, "Bi 6s": 10, "Bi 6p": 3, "the rest": 2}, "shares_within_0.3_eV_of_the_conduction_band_bottom_percent": {"Mn 3d": 46, "O 2p": 35, "Bi 6p": 7, "Bi 6s": 3, "the rest": 9}, "shares_of_the_highest_filled_state_percent": {"O 2p": 70, "Mn 3d": 17, "Bi 6s": 9, "Bi 6p": 3, "the rest": 2}, "shares_of_the_lowest_empty_state_percent": {"Mn 3d": 40, "O 2p": 33, "Bi 6p": 12, "Bi 6s": 5, "the rest": 10}, "other_spins_edge_below_the_valence_band_top_eV": 0.55, "other_spins_edge_above_the_conduction_band_bottom_eV": 1.49, "top_and_bottom_have_opposite_spins": false}, "structure": {"cell": {"a": 9.626, "b": 11.362, "c": 5.462}, "sites": [["Bi", "4a", 0, 0.101, 0], ["Bi", "8b", 0.2073, 0.3711, 0.017], ["Mn", "4a", 0, 0.3746, 0.5066], ["O", "4a", 0, 0.2842, 0.7898], ["O", "4a", 0, 0.4724, 0.2079], ["O", "8b", 0.1408, 0.0238, 0.7382], ["O", "8b", 0.1666, 0.2852, 0.367]], "relaxed_in": "r²SCAN+U (U = 1.7 eV on Mn)", "starting_structure": "a calculated one from the Alexandria database"}, "ground_state": {"method": "r²SCAN+U", "program": "our DFT code", "energy_above_hull_meV_per_atom": 75, "magnetic_order": "ferromagnetic", "kind_of_order_is_decided_in_this_method": false}, "notes_on_the_results": {"notes": ["The remaining notes are on the crystal's structure and ground state.", "The magnetic order is undecided, since the lowest states are too close to rank with confidence.", "The gap depends on the order: in r²SCAN+U and on the same k-points, another state, with opposed spins and no net moment, has a gap that is 0.18 eV wider.", "The electrons with a U may settle in several states, and this is the lowest that a search found in this cell."]}, "run_times": {"this_property": ["Our DFT code, r²SCAN+U single point with density of states (20 atoms, 96 k-points, 640-point k-mesh for the density of states, spin-polarised): 2.2 min on 16 vCPUs (AMD EPYC)."]}}